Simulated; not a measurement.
{"formula": "Ta4CoP", "space_group": "P4/mcc", "property": "surface energy and work function", "of": {"face": "(1 1 0)", "terminations": ["half a plane of Ta, with CoP at 0.76 Å beneath it as cut", "half a plane of Ta, with Ta at 1.35 Å and Ta at 1.45 Å beneath it as cut"]}, "method": {"name": "r²SCAN on a slab", "program": "dft", "known_error": "In our r²SCAN tests, work functions were 0.2 eV too low on average and up to 0.7 (37 faces of 16 crystals), and five elements' mean surface energies within 21% of measurement; compounds' are untested."}, "notes": ["The slab has no spin, so any moment that Co would take up at the face is left out.", "The surface stress is rough: in our test on one face of a metal, it went from 0.8 to 1.9 N/m with the mesh and the thickness.", "The cut leaves half of one plane on each side, and a face that ends in a whole plane can have very different values.", "The cut breaks 35.0 Ta–Ta (2.81 to 3.30 Å), 14.0 Ta–Co (2.56 Å) and 14.0 Ta–P (2.65 Å) bonds per nm², for the two new faces together.", "The slab's two sides differ, so its energy and stress are their means, and any pair of numbers is in the order of the terminations.", "The slab is bare and stoichiometric. A learned potential (PET-OMat) chose its cut and starting positions, from which r²SCAN relaxed it, with its middle held. A reconstruction may have been missed, and no other thickness was tried.", "The values leave out spin–orbit coupling.", "The remaining notes are on the crystal's structure and ground state.", "A real form can lie above another if it is made at high pressure or temperature. DFT can also misrank two forms, as r²SCAN puts rutile above anatase, and hcp Co above bcc.", "r²SCAN puts the magnetic metals Cr, Fe and Co too low in energy beside many of their compounds, so one that has been made can seem unstable, most of all where that element is among its competing phases."], "values": {"mean_surface_energy_J_per_m2": 3.06, "work_function_eV": [4.04, 4.05], "mean_tensile_surface_stress_averaged_over_directions_N_per_m": 2.2, "outer_atoms_move_out_from_slab_middle_A": [{"Ta": -0.25}, {"Ta": -0.28}]}, "structure": {"cell": {"a": 6.109, "c": 4.967}, "sites": [["Ta", "8m", 0.1566, 0.3319, 0], ["Co", "2a", 0, 0, 0.25], ["P", "2c", 0.5, 0.5, 0.25]], "relaxed_in": "r²SCAN", "starting_structure": "a calculated one from the Materials Project", "slab": {"atoms": 72, "thickness_A": 13.0, "surface_cell": {"a": 4.97, "b": 17.28, "gamma": 90.0}}}, "ground_state": {"method": "r²SCAN", "program": "dft", "energy_above_hull_meV_per_atom": 109, "magnetic_order": "none"}, "notes_on_the_results": {"notes": ["Another cut of this face gives 3.04 J/m², as the mean of its two sides.", "Another cut of this face gives 3.07 J/m².", "The remaining notes are on the crystal's structure and ground state.", "The crystal lies 109 meV per atom above another structure of this formula, one built by analogy with a form of Ta₄CoNi, in space group I422."]}, "run_times": {"this_property": ["The learned potential PET-OMat, first guess at the structure, which DFT may not use (12 atoms): 12 s on 4 vCPUs (AMD EPYC).", "The learned potential PET-OMat, screening and relaxations of candidate slabs, 3 runs (at most 112 atoms): from 27 s (1 face) to 92 s (13 faces) on 16 vCPUs, summing to 2.5 min.", "r²SCAN relaxation in a fixed cell, 6 runs (cell with vacuum): from 49 s (36 atoms, 36 k-points, 5 steps) to 4.3 min (72 atoms, 24 k-points, 6 steps) on 16 vCPUs (Intel Xeon), summing to 11 min.", "r²SCAN single point, 10 runs: from 12 s (12 atoms, 1,134 k-points) to 3.3 min (72 atoms, 49 k-points, cell with vacuum) on 16 vCPUs, summing to 11 min.", "r²SCAN single point, 2 runs: 23 s (12 atoms, 1,089 k-points) and 48 s (24 atoms, 99 k-points, cell with vacuum) on 16 vCPUs.", "r²SCAN relaxation in a fixed cell (24 atoms, 48 k-points, cell with vacuum, 6 steps): 1.8 min on 4 vCPUs (AMD EPYC).", "Together these used 6.9 vCPU-hours.", "These runs were for 7 cuts of its faces together."]}}